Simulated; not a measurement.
{"formula": "TiCoPtZn", "space_group": "F-43m", "property": "plasma frequency and Fermi velocity", "method": {"name": "r²SCAN", "program": "The DFT code and BoltzTraP2 26.3.1", "known_error": "In our tests on 28 metals, its plasma frequencies missed the measured ones by 13% in the median and were mostly too high, most of all in the magnets Fe and FeSn, at 1.7 and 2.6 times the measured."}, "notes": ["BoltzTraP2 interpolated the bands from 180 irreducible k-points. The sums over the Fermi surface are at 300 K, without spin–orbit coupling, averaged over magnetic domains. The plasma frequency is Drude's, unscreened. All electrons are taken to have one mean free path λ, which isn't calculated. Correlations that make electrons heavier are left out.", "These are the figures of the magnetic order that is given, and can change much with that order.", "The remaining notes are on the crystal's structure and ground state.", "r²SCAN can give a metal moments that are too large, or that the real one lacks, and can choose the wrong order."], "structure": {"cell": {"a": 6.036}, "sites": [["Ti", "4a", 0, 0, 0], ["Co", "4c", 0.25, 0.25, 0.25], ["Pt", "4d", 0.75, 0.75, 0.75], ["Zn", "4b", 0.5, 0.5, 0.5]], "relaxed_in": "r²SCAN", "starting_structure": "a calculated one from the Alexandria database"}, "values": {"plasma_frequency_eV": 3.39, "rms_fermi_velocity_1e5_m_per_s": 4.36, "resistivity_times_mean_free_path_1e-16_ohm_m2": 19.0}, "ground_state": {"method": "r²SCAN", "program": "dft", "energy_above_hull_meV_per_atom": 0, "magnetic_order": "antiferromagnetic"}, "notes_on_the_results": {"notes": ["On their own k-mesh, these sums have 0.32 states per eV and atom at the Fermi level."]}, "run_times": {"this_property": ["r²SCAN single point with band energies, 3 runs (8 atoms, 768 k-points, spin-polarised): from 14 s (bands at 180 k-points) to 23 s (bands at 320 k-points) on 16 vCPUs, summing to 57 s.", "BoltzTraP2, band interpolation and Boltzmann transport, 2 runs (8 atoms, 8 bands): 4 s (75 irreducible k-points) and 4 s (180 irreducible k-points) on 4 vCPUs (AMD EPYC).", "Together these used 16 vCPU-minutes."]}}